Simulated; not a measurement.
{"formula": "TiNb6Rh2", "space_group": "C2/m", "property": "orbital make-up of the electronic states", "method": {"name": "r²SCAN, with Löwdin's projections of the states", "program": "our DFT code", "known_error": "In our tests on 61 crystals, our DFT code and VASP agreed within 0.05 eV on a centre and 1 point on a share nine times in ten, but another choice of orbitals often changes a share by 10 to 60% of itself, and typically moves a centre by 0.1 eV, or by 0.3 for an early metal's d and 0.7 for a metal's p."}, "notes": ["Our DFT code projects the states on free atoms' orbitals, made orthogonal by Löwdin's method, and our own script averages over energy, so counts and shares are approximate.", "A shell's centre is the mean energy of the middle 80% of its filled states, over all its element's atoms, and its marks are the means around their 10% and 90% points. Its count includes its share of the bonds, so a formally empty shell has one too.", "Energies are from the Fermi level, and states are counted down to −12 eV, or −17 for Ti 3d and Nb 4d. A shell may have gaps between its marks, so its centre is a mean and needn't be a level. Weight in a distant band can pull a mark far out, and the centre too.", "Densities of states are of both spins, and are converged to about 5%, except beside narrow peaks and in dips. Those at the Fermi level are averaged over about 0.1 eV, so beside a steep edge they take in its tail.", "The rest of the states lies in shells that aren't named, such as most elements' outer s, or in no orbital, as between the atoms. Most metals' empty p shells aren't projected on, so their neighbours' counts and shares take in part of that weight."], "structure": {"cell": {"a": 10.207, "b": 3.288, "c": 9.6, "beta": 109.99}, "sites": [["Ti", "2a", 0, 0, 0], ["Nb", "4i", 0.0048, 0, 0.6713], ["Nb", "4i", 0.3272, 0, 0.1107], ["Nb", "4i", 0.3312, 0, 0.4443], ["Rh", "4i", 0.3413, 0, 0.7862]], "relaxed_in": "r²SCAN", "starting_structure": "a calculated one from the Alexandria database"}, "values": {"filled_shells": {"Ti 3d": {"electrons_per_atom": 2.7, "centre_eV": -2.09, "lower_mark_eV": -4.1, "upper_mark_eV": -0.4}, "Nb 4d": {"electrons_per_atom": 4.2, "centre_eV": -2.19, "lower_mark_eV": -4.2, "upper_mark_eV": -0.6}, "Rh 4d": {"electrons_per_atom": 8.2, "centre_eV": -3.34, "lower_mark_eV": -4.4, "upper_mark_eV": -1.6}}, "states_at_the_fermi_level_per_eV_per_atom": 0.61, "mean_states_per_eV_per_atom_in_ranges_from_the_fermi_level": {"−1.5 to 0 eV": 0.98, "−0.3 to 0 eV": 0.65, "0 to 0.3 eV": 0.69, "0 to 1.5 eV": 1.04}, "shares_at_the_fermi_level_percent": {"Nb 4d": 58, "Ti 3d": 13, "Rh 4d": 13, "the rest": 15}, "states_at_the_fermi_level_per_eV_per_atom_of_its_element": {"Ti 3d": 0.74, "Nb 4d": 0.54, "Rh 4d": 0.36}}, "ground_state": {"method": "r²SCAN", "program": "our DFT code", "energy_above_hull_meV_per_atom": 43, "magnetic_order": "none"}, "notes_on_the_results": {"notes": ["Within 1.5 eV of the Fermi level the density of states, per eV and atom and averaged over about 0.1 eV, is highest (1.32) at −1.45 eV. Within 1.5 eV of the Fermi level it is lowest (0.61) at the Fermi level."]}, "run_times": {"this_property": ["Our DFT code, r²SCAN single point with density of states (9 atoms, 12×12×12 k-mesh, 22×22×22 k-mesh for the density of states): 3.7 min on 16 vCPUs (AMD EPYC)."]}}